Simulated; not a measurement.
{"formula": "CaLaFeTiO6", "space_group": "Pc", "property": "Bader charges", "method": {"name": "r²SCAN+U (U = 2.5 eV on Fe and 1.4 eV on Ti), with Bader's analysis of the density", "program": "our DFT code", "known_error": "In our tests on over 100 crystals, our DFT code's and VASP's mean charges of an element differed by 0.01 e in the median, and by about 0.3 e at most, in perchlorates, where our DFT code's match a calculation with all the electrons."}, "notes": ["A Bader charge is not an oxidation state: in a salt it's usually smaller, and in an alloy it also counts how the atoms share the space.", "Our own script averages the atoms' charges, and gives any maximum of the density on a bond between two like atoms of a non-metal or metalloid to those atoms.", "The remaining notes are on the crystal's structure and ground state.", "In our tests on oxides, the gap in r²SCAN with a U missed measured ones by 0.5 eV on average, and was about as often too wide as too narrow.", "r²SCAN+U can choose the wrong magnetic order, or give one to a crystal that really has none."], "structure": {"cell": {"a": 5.474, "b": 5.533, "c": 9.497, "beta": 125.18}, "sites": [["Ca", "2a", 0, 0.2071, 0], ["La", "2a", 0.4849, 0.2808, 0.5007], ["Fe", "2a", 0.7397, 0.2508, 0.2497], ["Ti", "2a", 0.2419, 0.2497, 0.7516], ["O", "2a", 0.0672, 0.0318, 0.2889], ["O", "2a", 0.4032, 0.4649, 0.2071], ["O", "2a", 0.4827, 0.0372, 0.7122], ["O", "2a", 0.5682, 0.2658, 0.9963], ["O", "2a", 0.9227, 0.2293, 0.5038], ["O", "2a", 0.9966, 0.456, 0.7921]], "relaxed_in": "r²SCAN+U (U = 2.5 eV on Fe and 1.4 eV on Ti)", "starting_structure": "a calculated one from the Materials Project"}, "values": {"mean_charges_e": {"Ca": 1.61, "La": 2.15, "Fe": 1.92, "Ti": 2.36, "O": -1.34}, "mean_basin_volumes_Å3": {"Ca": 11.6, "La": 17.1, "Fe": 7.4, "Ti": 6.7, "O": 12.5}}, "ground_state": {"method": "r²SCAN+U", "program": "our DFT code", "energy_above_hull_meV_per_atom": 13, "magnetic_order": "antiferromagnetic"}, "run_times": {"this_property": ["Our DFT code, r²SCAN+U single point with Bader charges (40 atoms, 96 k-points, spin-polarised): 2.4 min on 16 vCPUs (AMD EPYC)."]}}